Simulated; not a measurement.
{"formula": "C15H12S4", "space_group": "P2_12_12", "property": "effective masses", "method": {"name": "r²SCAN+rVV10 without spin–orbit coupling or phonons, as the bare bands' conductivity masses, averaged over each edge's carriers at 300 K", "program": "The DFT code and BoltzTraP2 26.3.1"}, "notes": ["A carrier's mass is the harmonic mean over directions.", "The distance to the next band is the least at one k-point, among the states within 0.1 eV of the edge.", "A density-of-states mass gives the effective density of states at 300 K, and can lie under the conductivity mass where a band isn't parabolic.", "Values are capped at 50 mₑ. A heavier mass is only rough, and the interpolation's noise can make it far too light.", "Coordinates of k are in the reciprocal axes of the conventional cell."], "caution": "The crystal's structure or ground state is in some doubt; see the notes after the results.", "values": {"electron_mass_mₑ": 5.4, "electron_masses_by_direction_mₑ": {"along a": 4.0, "along c": 5.7, "along b": 7.2}, "electron_density_of_states_mass_mₑ": 4.6, "effective_density_of_conduction_states_at_300_K_per_cm3": 2.5e+20, "conduction_bottom_at": "zone-boundary point k = (0, 0, 0.5)", "distance_to_the_next_conduction_band_eV": 0.0, "hole_mass_mₑ": 9.8, "hole_masses_by_direction_mₑ": {"along c": 3.8, "along b": 44, "along a": "over 50"}, "hole_density_of_states_mass_mₑ": 7.6, "effective_density_of_valence_states_at_300_K_per_cm3": 5.2e+20, "valence_top_at": "Γ", "distance_to_the_next_valence_band_eV": 0.0}, "structure": {"cell": {"a": 11.495, "b": 14.403, "c": 4.105}, "sites": [["C", "2a", 0, 0, 0.1852], ["C", "4c", -0.0002, 0.2819, 0.7471], ["C", "4c", -0.0015, 0.3643, 0.9212], ["C", "4c", 0.1055, 0.1404, 0.5429], ["C", "4c", 0.1025, 0.2297, 0.7181], ["C", "4c", 0.0997, 0.3969, 0.0672], ["C", "4c", 0.2042, 0.2643, 0.8632], ["C", "4c", 0.2028, 0.3472, 0.0343], ["H", "4c", 0.0824, 0.5976, 0.9431], ["H", "4c", 0.0802, 0.7407, 0.632], ["H", "4c", 0.0771, 0.0119, 0.036], ["H", "4c", 0.0987, 0.4604, 0.2091], ["H", "4c", 0.2183, 0.8729, 0.8527], ["H", "4c", 0.2163, 0.7245, 0.1586], ["S", "4c", 0.0316, 0.8966, 0.4123], ["S", "4c", 0.2246, 0.0786, 0.4847]], "relaxed_in": "r²SCAN+rVV10", "starting_structure": "a measured one from the Crystallography Open Database"}, "ground_state": {"method": "r²SCAN+rVV10", "program": "dft", "energy_above_hull_meV_per_atom": 175, "magnetic_order": "none"}, "notes_on_the_results": {"notes": ["Holes, whose edge lies at Γ: 3.75 mₑ along c, 43.9 along b and 63 along a, with a harmonic mean of 9.83. Their density-of-states mass, with all bands and valleys, is 7.57 mₑ. At the edge's own wavevector, the next band lies 0.03 eV lower. Among the states within 0.1 eV of the edge, that vertical distance falls to zero.", "The remaining notes are on the crystal's structure and ground state.", "Its volume ends 6% smaller than in the measured structure from which it began. The calculation leaves out thermal and zero-point expansion.", "In our tests on crystals of molecules, so narrow a gap in r²SCAN+rVV10 was typically 25 to 40% narrower than HSE06's, which may itself be too narrow."], "on_the_method": {"known_error": "We have no test on crystals of molecules or on bands as narrow as its electrons' and holes', whose masses depend strongly on the functional, and whose real carriers often hop as small polarons."}}, "run_times": {"this_property": ["r²SCAN+rVV10 single point with band energies, 5 runs (62 atoms, 12 k-points): from 27 s (bands at 24 k-points) to 3.0 min (bands at 320 k-points) on 16 vCPUs, summing to 7.7 min.", "BoltzTraP2, band interpolation and Boltzmann transport (62 atoms, 8 bands, 161 irreducible k-points): 3 s on 4 vCPUs (Intel Xeon).", "Together these used 2.1 vCPU-hours."]}}